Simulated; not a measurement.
{"formula": "Li2B4O7", "space_group": "I4_1cd", "property": "relaxed structure and ground state", "method": {"name": "PBEsol", "program": "VASP 6.6.1", "in_general": "The crystal is relaxed with density functional theory in VASP, a plane-wave PAW code, using PBEsol, a GGA functional, with spin. DFT starts from a learned potential's guess (PET-MAD or PET-OMat) where that lies near the starting structure, and from the starting structure too where the guess goes far. A few collinear magnetic orders are tried wherever a moment survives, and the relaxation keeps the starting symmetry unless such an order lowers it. All this is at 0 K, for perfectly ordered crystals, without zero-point energy, spin–orbit coupling, a Hubbard U or long-range dispersion forces. VASP gives the energies, forces and stresses, and our own optimiser moves the atoms and the cell, with the stress corrected for the finite cutoff."}, "structure": {"cell": {"a": 9.476, "c": 10.542}, "sites": [["Li", "16b", 0.1593, 0.175, 0], ["B", "16b", 0.0506, 0.1128, 0.7425], ["B", "16b", 0.0836, 0.3316, 0.6106], ["O", "8a", 0, 0, 0.1633], ["O", "16b", 0.0596, 0.3447, 0.0905], ["O", "16b", 0.0704, 0.1772, 0.3142], ["O", "16b", 0.1342, 0.2196, 0.677]], "relaxed_in": "PBEsol", "starting_structure": "a measured one from the Crystallography Open Database", "before_relaxation": {"space_group": "I4_1cd", "cell": {"a": 9.479, "c": 10.29}, "sites": [["Li", "16b", 0.1497, 0.1651, 0], ["B", "16b", 0.0537, 0.1125, 0.7316], ["B", "16b", 0.0861, 0.3319, 0.5999], ["O", "8a", 0, 0, 0.1492], ["O", "16b", 0.0568, 0.3438, 0.0803], ["O", "16b", 0.0671, 0.1776, 0.3054], ["O", "16b", 0.1372, 0.2183, 0.6645]]}}, "values": {"volume_Å3_per_atom": 9.1, "density_g_per_cm3": 2.37, "formation_energy_eV_per_atom": -2.485, "band_gap_eV": 5.78, "least_direct_gap_eV": 5.84, "magnetic_order": "none"}, "measured": ["Measured at an unlisted temperature: a = 9.479 Å and c = 10.290 Å (Muradyan et al., Kristallografiya 34, 1400, 1989; COD 1511473). The relaxed volume is 2.4% larger. In the measured cell, the relaxed fractional coordinates put every atom within 0.17 Å of its measured place."], "notes_on_the_results": {"notes": ["Relaxed Li₂B₄O₇: space group I4_1cd, 52 atoms in the primitive cell, 9.10 Å³ per atom, 2.37 g/cm³", "Neighbours: Li has 7 O (4 at 1.96 to 2.09 and 3 at 2.83 to 2.93 Å) [1 more O at 3.24 Å]. B1 has 4 O at 1.44 to 1.52 Å. B2 has 3 O (1 at 1.36, 1 at 1.37 and 1 at 1.38 Å). O1 has 2 B at 1.44 Å (109° apart) and 2 Li at 2.83 Å. O2 has 2 B at 1.38 and 1.52 Å (119° apart) and 2 Li at 2.01 and 2.09 Å. O3 and O4 have 2 B at 1.36 to 1.50 Å (116 to 126° apart) and 1 Li at 1.96 to 2.05 Å. The shortest Li–B distance is 2.64 Å and Li–Li 3.07 Å.", "Formation energy: −2.485 eV per atom, from bcc Li (space group Im-3m), α-rhombohedral B (space group R-3m) and O₂ molecules.", "Magnetism: no moments survive from a start with parallel spins.", "Band gap (PBEsol): 5.78 eV, indirect, from the zone-boundary point k = (0, 0, 1) to Γ. The least direct gap is 5.84 eV, at Γ. Here k is in the reciprocal axes of the conventional cell."]}, "run_times": {"this_calculation": ["The learned potential PET-MAD, first guess at the structure, which DFT may not use (52 atoms): 11 s on 4 vCPUs (Intel Xeon).", "VASP, PBEsol single point, 2 runs (52 atoms): 59 s (16 k-points, spin-polarised, light settings) and 2.8 min (75 k-points) on 32 vCPUs (AMD EPYC).", "The learned potential PET-OMat, finite-difference Hessian to precondition DFT's relaxation (52 atoms): 18 s on 4 vCPUs (AMD EPYC).", "VASP, PBEsol relaxation (52 atoms, 16 k-points, 3 steps): 3.5 min on 32 vCPUs (AMD EPYC).", "VASP, PBEsol single point with band energies (52 atoms, 3×3×3 k-mesh, bands at 49 k-points): 4.3 min on 32 vCPUs (AMD EPYC).", "Together these used 6.3 vCPU-hours."]}}